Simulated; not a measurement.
{"series": "On FeCl₂(10-14), one Fe atom takes 1 of an anionic ligand in exchange for the surface's halide", "what_changes": "the ligand", "about": "These values are gathered from the members' own records, and the series may have further members that aren't given here. A pair of members is compared in the methods that have both. The methods disagree on it if two put it in opposite orders, each by more than any stated margin, and it's otherwise too close to tell if one is within that margin. Signs are counted likewise. A percentage is null where the mean size is within the margin. Agreement between methods doesn't show that they're right.", "quantities": [{"quantity": "the energy to take up the last ligand from its acid, in eV", "methods_and_checks": ["A model of a step in thermal atomic layer etching. Materials and reagents are varied systematically, so this pair needn't be a known or workable etch. Each value is the energy of its equation's right side less the left, so a large positive one is a very unfavourable step. What isn't in square brackets is a gas. Each gas is the one written molecule, though some would condense or form dimers, as those of Al and Ga do strongly. Plane-wave PAW DFT, with no zero-point terms. Learned potentials proposed the structures, r²SCAN+rVV10 converged them, and any other method is a single point on those. RPBE has no dispersion term, so can put a state that dispersion binds, as it does a large adsorbed molecule, far too high. This sort missed our check against the temperatures at which chlorosilanes and TiCl₄ begin to etch fluoride powders, which tests only an order. Over 17 cases, the energy of an atom's whole removal from one flat face in r²SCAN+rVV10 put 28 of 38 like pairs (74%) in the measured order, where the mark was 75% and chance gives 50%. Those cases rest on seven slabs, and no other ligand or sort of surface was tested. With two or more ligands on the atom, one search alone can miss a far lower form. "], "members": [{"member": "CH₃", "note": "[surface] + CH₄ → [Fe with 1 CH₃] + HCl. HSE06-D3(BJ), RPBE and rev-vdW-DF2 are less sure here. Its own record lists a doubt.", "r²SCAN+rVV10": 2.46, "HSE06-D3(BJ)": 2.45, "rev-vdW-DF2": 2.37, "RPBE": 2.32}, {"member": "H", "note": "[surface] + H₂ → [Fe with 1 H] + HCl. With 1 H, 1 H lies under the surface, and no way there was calculated. So that state's energy isn't that of binding on top. HSE06-D3(BJ), RPBE and rev-vdW-DF2 are less sure here. Its own record lists a doubt.", "r²SCAN+rVV10": 1.72, "HSE06-D3(BJ)": 1.78, "rev-vdW-DF2": 1.45, "RPBE": 1.02}, {"member": "I", "note": "[surface] + HI → [Fe with 1 I] + HCl. HSE06-D3(BJ), RPBE and rev-vdW-DF2 are less sure here. Its own record lists a doubt.", "r²SCAN+rVV10": -0.06, "HSE06-D3(BJ)": -0.16, "rev-vdW-DF2": -0.15, "RPBE": 0.01}, {"member": "acac", "note": "[surface] + Hacac → [Fe with 1 acac] + HCl. acac is acetylacetonate. HSE06-D3(BJ), RPBE and rev-vdW-DF2 are less sure here. Its own record lists a doubt.", "r²SCAN+rVV10": 0.05, "HSE06-D3(BJ)": 0.15, "rev-vdW-DF2": 0.23, "RPBE": 0.73}, {"member": "hfac", "note": "[surface] + Hhfac → [Fe with 1 hfac] + HCl. hfac is hexafluoroacetylacetonate. HSE06-D3(BJ), RPBE and rev-vdW-DF2 are less sure here. Its own record lists a doubt.", "r²SCAN+rVV10": 0.2, "HSE06-D3(BJ)": 0.45, "rev-vdW-DF2": 0.39, "RPBE": 0.86}], "agreement": {"margin": 0.03, "all methods but RPBE": {"on_each_member's_sign": {"agree": 5, "disagree": 0}, "on_each_pair's_order": {"agree": 10, "disagree": 0}}, "all methods": {"on_each_member's_sign": {"agree": 4, "disagree": 0, "too_close_to_tell": 1}, "on_each_pair's_order": {"agree": 10, "disagree": 0}}, "HSE06-D3(BJ) against r²SCAN+rVV10": {"on_each_member's_sign": {"agree": 5, "disagree": 0}, "on_each_pair's_order": {"agree": 10, "disagree": 0}, "mean_difference": 0.06, "mean_absolute_difference_as_percent_of_the_mean_size": 11.6, "mean_absolute_difference_in_changes_between_members_as_percent_of_their_mean_size": 12.1}, "rev-vdW-DF2 against r²SCAN+rVV10": {"on_each_member's_sign": {"agree": 5, "disagree": 0}, "on_each_pair's_order": {"agree": 10, "disagree": 0}, "mean_difference": -0.016, "mean_absolute_difference_as_percent_of_the_mean_size": 18.3, "mean_absolute_difference_in_changes_between_members_as_percent_of_their_mean_size": 17.7}, "RPBE against r²SCAN+rVV10": {"on_each_member's_sign": {"agree": 4, "disagree": 0, "too_close_to_tell": 1}, "on_each_pair's_order": {"agree": 10, "disagree": 0}, "mean_difference": 0.114, "mean_absolute_difference_as_percent_of_the_mean_size": 50.1, "mean_absolute_difference_in_changes_between_members_as_percent_of_their_mean_size": 53.1}}}, {"quantity": "the energy for the atom to leave with its ligands, in eV", "methods_and_checks": ["A model of a step in thermal atomic layer etching. Materials and reagents are varied systematically, so this pair needn't be a known or workable etch. Each value is the energy of its equation's right side less the left, so a large positive one is a very unfavourable step. What isn't in square brackets is a gas. Each gas is the one written molecule, though some would condense or form dimers, as those of Al and Ga do strongly. Plane-wave PAW DFT, with no zero-point terms. Learned potentials proposed the structures, r²SCAN+rVV10 converged them, and any other method is a single point on those. RPBE has no dispersion term, so can put a state that dispersion binds, as it does a large adsorbed molecule, far too high. This sort missed our check against the temperatures at which chlorosilanes and TiCl₄ begin to etch fluoride powders, which tests only an order. Over 17 cases, the energy of an atom's whole removal from one flat face in r²SCAN+rVV10 put 28 of 38 like pairs (74%) in the measured order, where the mark was 75% and chance gives 50%. Those cases rest on seven slabs, and no other ligand or sort of surface was tested. With two or more ligands on the atom, one search alone can miss a far lower form. "], "members": [{"member": "CH₃", "note": "[Fe with 1 CH₃] → [vacancy] + FeCl(CH₃). HSE06-D3(BJ), RPBE and rev-vdW-DF2 are less sure here. Its own record lists a doubt.", "r²SCAN+rVV10": 1.97, "HSE06-D3(BJ)": 3.03, "rev-vdW-DF2": 1.1, "RPBE": -0.19}, {"member": "H", "note": "[Fe with 1 H] → [vacancy] + FeHCl. With 1 H, 1 H lies under the surface, and no way there was calculated. So that state's energy isn't that of binding on top. HSE06-D3(BJ), RPBE and rev-vdW-DF2 are less sure here. Its own record lists a doubt.", "r²SCAN+rVV10": 2.46, "HSE06-D3(BJ)": 3.37, "rev-vdW-DF2": 1.81, "RPBE": 0.83}, {"member": "I", "note": "[Fe with 1 I] → [vacancy] + FeClI. HSE06-D3(BJ), RPBE and rev-vdW-DF2 are less sure here. Its own record lists a doubt.", "r²SCAN+rVV10": 2.38, "HSE06-D3(BJ)": 3.56, "rev-vdW-DF2": 1.57, "RPBE": 0.08}, {"member": "acac", "note": "[Fe with 1 acac] → [vacancy] + FeCl(acac). HSE06-D3(BJ), RPBE and rev-vdW-DF2 are less sure here. Its own record lists a doubt.", "r²SCAN+rVV10": 1.97, "HSE06-D3(BJ)": 3.11, "rev-vdW-DF2": 1.0, "RPBE": -0.65}, {"member": "hfac", "note": "[Fe with 1 hfac] → [vacancy] + FeCl(hfac). HSE06-D3(BJ), RPBE and rev-vdW-DF2 are less sure here. Its own record lists a doubt.", "r²SCAN+rVV10": 1.77, "HSE06-D3(BJ)": 2.83, "rev-vdW-DF2": 0.74, "RPBE": -0.85}], "agreement": {"margin": 0.03, "all methods but RPBE": {"on_each_member's_sign": {"agree": 5, "disagree": 0}, "on_each_pair's_order": {"agree": 8, "disagree": 2}}, "all methods": {"on_each_member's_sign": {"agree": 2, "disagree": 3}, "on_each_pair's_order": {"agree": 8, "disagree": 2}}, "HSE06-D3(BJ) against r²SCAN+rVV10": {"on_each_member's_sign": {"agree": 5, "disagree": 0}, "on_each_pair's_order": {"agree": 8, "disagree": 1, "too_close_to_tell": 1}, "mean_difference": 1.07, "mean_absolute_difference_as_percent_of_the_mean_size": 50.7, "mean_absolute_difference_in_changes_between_members_as_percent_of_their_mean_size": 34.6}, "rev-vdW-DF2 against r²SCAN+rVV10": {"on_each_member's_sign": {"agree": 5, "disagree": 0}, "on_each_pair's_order": {"agree": 9, "disagree": 0, "too_close_to_tell": 1}, "mean_difference": -0.866, "mean_absolute_difference_as_percent_of_the_mean_size": 41.0, "mean_absolute_difference_in_changes_between_members_as_percent_of_their_mean_size": 51.4}, "RPBE against r²SCAN+rVV10": {"on_each_member's_sign": {"agree": 2, "disagree": 3}, "on_each_pair's_order": {"agree": 9, "disagree": 0, "too_close_to_tell": 1}, "mean_difference": -2.27, "mean_absolute_difference_as_percent_of_the_mean_size": 107.4, "mean_absolute_difference_in_changes_between_members_as_percent_of_their_mean_size": 136.3}}}, {"quantity": "the energy of the whole removal from this site, in eV", "methods_and_checks": ["A model of a step in thermal atomic layer etching. Materials and reagents are varied systematically, so this pair needn't be a known or workable etch. Each value is the energy of its equation's right side less the left, so a large positive one is a very unfavourable step. What isn't in square brackets is a gas. Each gas is the one written molecule, though some would condense or form dimers, as those of Al and Ga do strongly. Plane-wave PAW DFT, with no zero-point terms. Learned potentials proposed the structures, r²SCAN+rVV10 converged them, and any other method is a single point on those. RPBE has no dispersion term, so can put a state that dispersion binds, as it does a large adsorbed molecule, far too high. This sort missed our check against the temperatures at which chlorosilanes and TiCl₄ begin to etch fluoride powders, which tests only an order. Over 17 cases, the energy of an atom's whole removal from one flat face in r²SCAN+rVV10 put 28 of 38 like pairs (74%) in the measured order, where the mark was 75% and chance gives 50%. Those cases rest on seven slabs, and no other ligand or sort of surface was tested. With two or more ligands on the atom, one search alone can miss a far lower form. "], "members": [{"member": "CH₃", "note": "[surface] + CH₄ → [vacancy] + FeCl(CH₃) + HCl. HSE06-D3(BJ), RPBE and rev-vdW-DF2 are less sure here. Its own record lists a doubt.", "r²SCAN+rVV10": 4.43, "HSE06-D3(BJ)": 5.48, "rev-vdW-DF2": 3.47, "RPBE": 2.13}, {"member": "H", "note": "[surface] + H₂ → [vacancy] + FeHCl + HCl. HSE06-D3(BJ), RPBE and rev-vdW-DF2 are less sure here. Its own record lists a doubt.", "r²SCAN+rVV10": 4.18, "HSE06-D3(BJ)": 5.15, "rev-vdW-DF2": 3.26, "RPBE": 1.85}, {"member": "I", "note": "[surface] + HI → [vacancy] + FeClI + HCl. HSE06-D3(BJ), RPBE and rev-vdW-DF2 are less sure here. Its own record lists a doubt.", "r²SCAN+rVV10": 2.32, "HSE06-D3(BJ)": 3.39, "rev-vdW-DF2": 1.42, "RPBE": 0.08}, {"member": "acac", "note": "[surface] + Hacac → [vacancy] + FeCl(acac) + HCl. HSE06-D3(BJ), RPBE and rev-vdW-DF2 are less sure here. Its own record lists a doubt.", "r²SCAN+rVV10": 2.02, "HSE06-D3(BJ)": 3.26, "rev-vdW-DF2": 1.23, "RPBE": 0.08}, {"member": "hfac", "note": "[surface] + Hhfac → [vacancy] + FeCl(hfac) + HCl. HSE06-D3(BJ), RPBE and rev-vdW-DF2 are less sure here. Its own record lists a doubt.", "r²SCAN+rVV10": 1.97, "HSE06-D3(BJ)": 3.29, "rev-vdW-DF2": 1.13, "RPBE": 0.01}], "agreement": {"margin": 0.03, "all methods but RPBE": {"on_each_member's_sign": {"agree": 5, "disagree": 0}, "on_each_pair's_order": {"agree": 9, "disagree": 0, "too_close_to_tell": 1}}, "all methods": {"on_each_member's_sign": {"agree": 4, "disagree": 0, "too_close_to_tell": 1}, "on_each_pair's_order": {"agree": 8, "disagree": 0, "too_close_to_tell": 2}}, "HSE06-D3(BJ) against r²SCAN+rVV10": {"on_each_member's_sign": {"agree": 5, "disagree": 0}, "on_each_pair's_order": {"agree": 9, "disagree": 0, "too_close_to_tell": 1}, "mean_difference": 1.13, "mean_absolute_difference_as_percent_of_the_mean_size": 37.9, "mean_absolute_difference_in_changes_between_members_as_percent_of_their_mean_size": 12.6}, "rev-vdW-DF2 against r²SCAN+rVV10": {"on_each_member's_sign": {"agree": 5, "disagree": 0}, "on_each_pair's_order": {"agree": 10, "disagree": 0}, "mean_difference": -0.882, "mean_absolute_difference_as_percent_of_the_mean_size": 29.6, "mean_absolute_difference_in_changes_between_members_as_percent_of_their_mean_size": 5.9}, "RPBE against r²SCAN+rVV10": {"on_each_member's_sign": {"agree": 4, "disagree": 0, "too_close_to_tell": 1}, "on_each_pair's_order": {"agree": 9, "disagree": 0, "too_close_to_tell": 1}, "mean_difference": -2.15, "mean_absolute_difference_as_percent_of_the_mean_size": 72.2, "mean_absolute_difference_in_changes_between_members_as_percent_of_their_mean_size": 15.8}}}, {"quantity": "the energy of the whole removal from the bulk crystal, in eV", "methods_and_checks": ["A model of a step in thermal atomic layer etching. Materials and reagents are varied systematically, so this pair needn't be a known or workable etch. Each value is the energy of its equation's right side less the left, so a large positive one is a very unfavourable step. What isn't in square brackets is a gas. Each gas is the one written molecule, though some would condense or form dimers, as those of Al and Ga do strongly. Plane-wave PAW DFT, with no zero-point terms. Learned potentials proposed the structures, r²SCAN+rVV10 converged them, and any other method is a single point on those. RPBE has no dispersion term, so can put a state that dispersion binds, as it does a large adsorbed molecule, far too high. This sort missed our check against the temperatures at which chlorosilanes and TiCl₄ begin to etch fluoride powders, which tests only an order. Over 17 cases, the energy of an atom's whole removal from one flat face in r²SCAN+rVV10 put 28 of 38 like pairs (74%) in the measured order, where the mark was 75% and chance gives 50%. Those cases rest on seven slabs, and no other ligand or sort of surface was tested. With two or more ligands on the atom, one search alone can miss a far lower form. "], "members": [{"member": "CH₃", "note": "[Fe's share of the crystal] + CH₄ → FeCl(CH₃) + HCl. Its own record lists a doubt.", "r²SCAN+rVV10": 4.18, "HSE06-D3(BJ)": 4.19, "rev-vdW-DF2": 3.84, "RPBE": 2.62}, {"member": "H", "note": "[Fe's share of the crystal] + H₂ → FeHCl + HCl. Its own record lists a doubt.", "r²SCAN+rVV10": 3.93, "HSE06-D3(BJ)": 3.86, "rev-vdW-DF2": 3.62, "RPBE": 2.34}, {"member": "I", "note": "[Fe's share of the crystal] + HI → FeClI + HCl. Its own record lists a doubt.", "r²SCAN+rVV10": 2.06, "HSE06-D3(BJ)": 2.1, "rev-vdW-DF2": 1.79, "RPBE": 0.57}, {"member": "acac", "note": "[Fe's share of the crystal] + Hacac → FeCl(acac) + HCl. rev-vdW-DF2 is less sure here. Its own record lists a doubt.", "r²SCAN+rVV10": 1.77, "HSE06-D3(BJ)": 1.97, "rev-vdW-DF2": 1.6, "RPBE": 0.57}, {"member": "hfac", "note": "[Fe's share of the crystal] + Hhfac → FeCl(hfac) + HCl. Its own record lists a doubt.", "r²SCAN+rVV10": 1.71, "HSE06-D3(BJ)": 1.99, "rev-vdW-DF2": 1.5, "RPBE": 0.5}], "agreement": {"margin": 0.03, "all methods but RPBE": {"on_each_member's_sign": {"agree": 5, "disagree": 0}, "on_each_pair's_order": {"agree": 9, "disagree": 0, "too_close_to_tell": 1}}, "all methods": {"on_each_member's_sign": {"agree": 5, "disagree": 0}, "on_each_pair's_order": {"agree": 8, "disagree": 0, "too_close_to_tell": 2}}, "HSE06-D3(BJ) against r²SCAN+rVV10": {"on_each_member's_sign": {"agree": 5, "disagree": 0}, "on_each_pair's_order": {"agree": 9, "disagree": 0, "too_close_to_tell": 1}, "mean_difference": 0.092, "mean_absolute_difference_as_percent_of_the_mean_size": 4.4, "mean_absolute_difference_in_changes_between_members_as_percent_of_their_mean_size": 12.5}, "rev-vdW-DF2 against r²SCAN+rVV10": {"on_each_member's_sign": {"agree": 5, "disagree": 0}, "on_each_pair's_order": {"agree": 10, "disagree": 0}, "mean_difference": -0.26, "mean_absolute_difference_as_percent_of_the_mean_size": 9.5, "mean_absolute_difference_in_changes_between_members_as_percent_of_their_mean_size": 6.2}, "RPBE against r²SCAN+rVV10": {"on_each_member's_sign": {"agree": 5, "disagree": 0}, "on_each_pair's_order": {"agree": 9, "disagree": 0, "too_close_to_tell": 1}, "mean_difference": -1.41, "mean_absolute_difference_as_percent_of_the_mean_size": 51.6, "mean_absolute_difference_in_changes_between_members_as_percent_of_their_mean_size": 15.9}}}]}